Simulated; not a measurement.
{"formula": "SrB2O4", "space_group": "Pbcn", "property": "point defect", "of": {"defect": "Cl on O's site", "site": ["O", "8d", 0.091, 0.2364, 0.5944]}, "method": {"name": "HSE06 supercell at one k-point, with the atoms held where r²SCAN left them after a search in PBEsol, and corrected for its size", "program": "VASP 6.6.1, with our DFT code for the band gap and the permittivities, and pydefect 0.10.1 for the correction"}, "notes": ["Charges from +1 to −1 were calculated, in a supercell of 112 atoms whose images lie 10.9 Å apart. There, at one mean-value k-point, away from Γ, VASP relaxed twelve defect structures with PBEsol, and then, with r²SCAN, the best at each charge that the defect held. A relaxation stops, often at its first step in the second functional, once it is predicted to gain under 4 meV more in the first or 8 meV in the second, and that gain is counted. One that runs out of steps may have up to 50 meV left. The size correction (after Kumagai and Oba) uses a static permittivity of 5.4 to 7.4 by axis. Of two sites it is on the one that is lowest at a charge of +1, by 1.20 eV in PBEsol. Its other charges were started only there, and on another site its levels may differ.", "Only the nearest neighbours are listed, so longer bonds may be left out.", "The remaining notes are on the crystal's structure and ground state.", "A real form can lie above another if it is made at high pressure or temperature. DFT can also misrank two forms, as r²SCAN puts rutile above anatase, and hcp Co above bcc.", "The gap in r²SCAN is typically 20 to 30% too narrow, by our tests."], "caution": "Some of these results are doubtful; see the notes after them.", "structure": {"cell": {"a": 12.033, "b": 4.343, "c": 6.583}, "sites": [["Sr", "4c", 0, 0.2382, 0.25], ["B", "8d", 0.1943, 0.3305, 0.6262], ["O", "8d", 0.091, 0.2364, 0.5944], ["O", "8d", 0.2112, 0.3503, 0.1471]], "relaxed_in": "r²SCAN", "starting_structure": "a measured one from the Crystallography Open Database"}, "values": {"host_band_gap_eV": 6.83, "stable_charges": [1, -1], "transition_levels": [{"charges": "+1/-1", "above_valence_band_eV": 4.6, "below_conduction_band_eV": 2.23}]}, "ground_state": {"method": "r²SCAN", "program": "our DFT code", "energy_above_hull_meV_per_atom": 7, "magnetic_order": "none"}, "notes_on_the_results": {"notes": ["VASP then ran HSE06 on three of the defect's structures and on the perfect cell, with the atoms held. Those are the states that were stable in r²SCAN or might become so, and the hybrid hasn't tested any other charge. The valence-band top is the perfect cell's highest level, moved by r²SCAN's step from its k-point to the true top, and the gap of 6.8 eV is HSE06's by our DFT code.", "As the Fermi level rises through the gap, the defect's charge goes from +1 to −1. (+1/−1) lies 4.60 eV above the valence-band top and 2.23 eV below the conduction-band bottom. It takes more than one electron at once (negative U), and there the charge 0 lies 0.46 eV higher.", "Counting from the valence-band top, the study from r²SCAN's energies, in the same gap, has (+1/−1) at 4.52 eV.", "At a charge of +1, it has 1 B at 1.79 Å, where O had 1 B at 1.33 Å. At a charge of −1, it has 3 Sr at 2.66 to 2.82 Å, 1 B at 2.70 Å and 4 O at 2.80 to 3.13 Å, where O had 1 B at 1.33 Å, 4 O at 2.33 to 3.00 Å and 3 Sr at 2.52 to 2.73 Å, and one B atom has moved 1.6 Å away from the defect's site.", "HSE06 often makes so wide a gap too narrow, by a few tenths of an eV or, in the widest, by over 2 eV, so levels may lie further from one edge or both than is given, and one just inside the true gap may be missed.", "The remaining notes are on the crystal's structure and ground state.", "The crystal lies 7 meV per atom above another structure of this formula, one built by analogy with a form of SrB₂S₄, in space group P2_1/c."], "on_the_method": {"known_error": "Twenty donors' levels were 0.13 eV from measured ones on average, but the eight deeper than 0.1 eV were 0.3 off and the worst 1.2."}}, "run_times": {"this_property": ["Our DFT code, r²SCAN single point (28 atoms, 24 k-points): 12 s on 4 vCPUs (Intel Xeon 6975P-C).", "Our DFT code, HSE06 single point with band energies (28 atoms, 30 k-points, bands at 1 k-point): 88 s on 16 vCPUs (AMD EPYC).", "Our DFT code, r²SCAN single point with band energies (28 atoms, 64 k-points, bands at 4 k-points): 18 s on 4 vCPUs (AMD EPYC).", "Our DFT code, r²SCAN DFPT Γ-point phonons, permittivity and Born charges with their ground state (28 atoms, 24 k-points, further k-points of its own for the field's response): 5 s on one H100 GPU.", "pydefect, finite-size charge corrections, 13 runs: 2 to 4 s each on 4 vCPUs (AMD EPYC), summing to 35 s.", "Its runs, timed or not, include those on the perfect crystal, and the semilocal search for the defect's structures."]}}